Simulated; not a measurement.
{"material": "amorphous Si₆₂Al₃₈ oxide", "nominal_atomic_percent": {"Al": 13.52, "O": 64.41, "Si": 22.06}, "how_its_cells_were_made": "The learned potential PET-MAD-S 1.6 cooled 6 melts of about 103 atoms (starting temperature 3800 to 4400 K) at 83 to 96 K/ps, with its pressure corrected to DFT's, to 45% of their starting temperature, and then to 300 K in a few ps. VASP, in r²SCAN+rVV10 without spin, then relaxed each glass's atoms and volume at 0 K. Springs kept the hot anions from pairing. So fast a quench leaves more disorder than a real glass has, and the composition may really crystallise or unmix.", "cell": "Number 1 of 6. One cell's values scatter about the glass's.", "atoms_in_the_cell": {"Al": 14, "O": 65, "Si": 22}, "structure": {"method": "A learned potential's quench, last relaxed in r²SCAN+rVV10 by our DFT code.", "cubic_cell_side_angstrom": 11.103, "positions_angstrom": {"Al": [[3.36, 2.43, 5.46], [9.55, 8.86, 7.84], [7.87, 1.41, 8.77], [6.75, 7.3, 7.14], [1.66, 3.71, 3.74], [7.29, 4.99, 1.5], [6.34, 9.94, 9.85], [0.91, 5.2, 1.68], [0.7, 0.71, 4.2], [7.03, 9.29, 2.89], [1.03, 6.84, 3.86], [7.24, 10.45, 6.93], [1.87, 7.2, 0.39], [9.36, 10.85, 10.58]], "O": [[0.41, 7.74, 10.66], [4.85, 10.1, 10.66], [6.42, 6.15, 0.47], [10.77, 3.05, 0.28], [3.79, 5.4, 6.85], [3.36, 5.5, 9.32], [10.59, 10.61, 3.21], [10.99, 8.09, 4.27], [1.59, 3.34, 9.2], [8.27, 4.04, 0.42], [5.74, 6.47, 8.28], [0.62, 5.09, 3.56], [10.6, 10.03, 7.17], [8.86, 7.17, 11.1], [7.37, 3.65, 7.1], [0.87, 5.63, 8.37], [2.09, 6.61, 5.21], [6.37, 10.71, 5.53], [6.57, 1.95, 4.41], [9.85, 4.75, 9.56], [3.1, 4.17, 4.67], [9.09, 0.1, 1.14], [11.07, 1.6, 7.82], [7.56, 6.14, 6.16], [2.14, 0.82, 9.01], [4.91, 2.78, 6.16], [10.53, 0.94, 5.38], [4.2, 0.7, 4.56], [8.2, 6.24, 2.4], [8.74, 1.83, 3.12], [6.31, 1.58, 8.11], [10.03, 8.25, 1.94], [8.54, 9.39, 3.78], [8.42, 3.9, 4.77], [9.9, 7.14, 8.53], [6.84, 3.8, 2.65], [3.68, 8.8, 8.7], [2.21, 9.98, 10.67], [7.11, 8.74, 1.23], [6.32, 8.09, 3.89], [5.87, 10.07, 8.07], [8.98, 2.27, 9.7], [3.9, 9.05, 4.28], [8.63, 0.51, 7.33], [0.05, 1.6, 2.43], [7.93, 8.77, 7.18], [9.54, 9.24, 9.65], [1.61, 5.41, 11.04], [9.72, 4.95, 6.9], [6.86, 8.28, 9.84], [5.19, 3.9, 8.52], [2.35, 2.32, 6.86], [11.0, 0.17, 10.32], [4.55, 6.4, 4.56], [1.84, 2.09, 4.31], [7.73, 11.06, 9.83], [3.57, 10.26, 6.55], [5.25, 8.22, 6.39], [6.17, 10.82, 2.95], [1.65, 3.55, 1.92], [1.82, 10.56, 4.54], [1.64, 6.83, 2.12], [3.41, 7.82, 0.02], [1.82, 1.34, 0.48], [10.44, 5.63, 1.23]], "Si": [[5.0, 7.94, 4.68], [9.69, 0.74, 2.45], [9.44, 6.78, 1.6], [4.59, 5.37, 8.27], [7.06, 7.56, 0.15], [1.52, 2.06, 8.16], [9.42, 3.54, 10.58], [0.8, 2.35, 1.17], [3.35, 5.66, 5.35], [1.48, 0.27, 10.37], [10.3, 0.5, 6.89], [8.23, 4.68, 6.18], [10.37, 5.49, 8.26], [5.89, 0.51, 4.29], [5.89, 2.96, 7.4], [10.06, 7.78, 10.13], [3.59, 9.19, 10.32], [3.32, 10.41, 4.94], [10.03, 9.03, 3.39], [1.88, 4.92, 9.48], [4.52, 9.35, 7.45], [7.64, 2.92, 3.7]]}}, "density": {"method": "The volume that VASP's r²SCAN+rVV10 gave after the learned potential's quench.", "known_error": "It was 4% from the measured density (root mean square) in 45 oxide glasses and dense films.", "g_per_cm3": 2.47}, "thermal_conductivity": {"method": "Calculated by the harmonic theory of Allen and Feldman, in r²SCAN+rVV10 without spin, by our plane-wave PAW DFT code. That relaxed the cell's atoms again at its volume, to 0.003 eV/Å, and found its force constants by perturbation theory, at 500 eV and Γ. They were interpolated to 4×4×4 wavevectors, with the long-ranged forces of the Born charges. A mode's diffusivity sums its couplings to the others by the heat flux, and we gave that sum's delta function a Gaussian's standard deviation of 1.5 meV, which is four spacings of the lower half of the modes. The modes have Bose–Einstein statistics, and the structure is frozen at every temperature. Anharmonicity, the long free paths of sound waves, any electrons' heat and a film's interfaces are left out.", "known_error": "It usually reads low, and it failed its check on films. For about 55 bulk oxide glasses at room temperature, it gave a median 0.8 of the measured value, and 0.65 to 1.1 for eight in ten. About a quarter of those were measured as diffusivities, which we multiplied by our own heat capacities. For 19 oxide and nitride films the median was 0.8 too, but that range was 0.5 to 1.6, and it predicted the changes between one laboratory's films no better than assuming none. In–Zn and In–Ga–Zn oxides read 0.45 to 0.75, and no oxide of Hf or Zr could be checked. Other temperatures are nearly unchecked, and the cold values can be much lower still, as Si₃N₄'s was at 100 K.", "at_300_k_w_per_m_k": 0.954, "along_x_y_and_z_at_300_k_w_per_m_k": [0.945, 1.03, 0.883], "by_temperature_w_per_m_k": {"100 K": 0.439, "150 K": 0.635, "200 K": 0.776, "250 K": 0.878, "300 K": 0.954, "400 K": 1.06, "500 K": 1.12, "600 K": 1.16}}, "dielectric_response": {"method": "Perturbation theory in r²SCAN+rVV10 by our DFT code, on a shifted 2×2×2 mesh, with the ions' part from the harmonic modes at Γ. One soft mode can dominate that part in a cell.", "known_error": "These weren't themselves checked against measurements. In 356 oxide cells both constants were a median 2% above those of a method in VASP, whose static constant erred by about 25% against measured oxides. That one was 1.6 to 1.8 times too high for five of nine films with much La or Zr, and only 0.4 to 0.6 of the four highest measured constants, those of Nb₂O₅, SrTa₂O₆, LaLuO₃ and a bismuth borate.", "electronic_dielectric_constant": 2.33, "static_dielectric_constant": 5.31, "mean_born_charges_e": {"Al": 2.71, "O": -1.65, "Si": 3.15}}, "run_times": ["r²SCAN+rVV10 relaxation, perturbation theory with a field and Allen–Feldman sums in our DFT code (101 atoms): 424 s on 16 vCPUs (AMD EPYC)."]}